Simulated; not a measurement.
{"formula": "ZnF2", "space_group": "P4_2/mnm", "property": "the elastic constants, and the bulk, shear and Young's moduli", "method": {"name": "small strains, starting from the crystal as relaxed in PBE+D3", "program": "our DFT code", "run_in": "PBE+D3", "as_run": ["Our DFT code strained the relaxed crystal, in PBE+D3."], "in_general": "The cell is strained slightly along each independent direction, its atoms are relaxed, and the elastic constants are read from the stresses, in the ground state's own method and magnetic order. The moduli are Hill's means for a dense polycrystal at 0 K. They say how a perfect crystal gives at first, and nothing of when it yields or breaks. Our DFT code, VASP or ABINIT gives the forces and stresses, and our own scripts fit the constants to them. Outside our DFT code they also relax the atoms, and they correct VASP's stress for its cutoff."}, "notes": ["Our DFT code strained the relaxed crystal, in PBE+D3."], "caution": "Some of these results are doubtful; see the notes after them.", "structure": {"cell": {"a": 4.759, "c": 3.17}, "sites": [["Zn", "2a", 0, 0, 0], ["F", "4f", 0.3037, 0.3037, 0]], "relaxed_in": "PBE+D3", "starting_structure": "a measured one from the Crystallography Open Database"}, "values": {"bulk_modulus_in_GPa": 103, "shear_modulus_in_GPa": 33, "Young's_modulus_in_GPa": 91}, "notes_on_the_results": {"notes": ["Elastic constants in GPa (atoms relaxed under strains of about 1%, x along a and y in the plane of a and b): C₁₁ = 116, C₁₂ = 90.8, C₁₃ = 86.4, C₃₃ = 185, C₄₄ = 33.2, C₆₆ = 78.1.", "A polycrystal, by Hill's mean: bulk modulus 103 GPa, shear modulus 33.4 GPa, Young's modulus 90.5 GPa, Poisson's ratio 0.35. The crystal is so anisotropic that the mean is only a rough guide, since Reuss's and Voigt's bounds put the shear modulus between 27.8 and 39.1 GPa."]}, "run_times": {"this_calculation": ["Our DFT code, PBE+D3 relaxation in a fixed cell for the elastic constants, 5 runs (6 atoms, 250 k-points): from 2 s (1 step) to 12 s (5 steps) on 4 vCPUs (Intel Xeon), summing to 39 s."]}}